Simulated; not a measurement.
{"formula": "K6Na3GaSb4", "space_group": "P6_3/mmc", "property": "point defect", "of": {"defect": "interstitial H"}, "method": {"name": "HSE06 supercell at one k-point, with the atoms held where r²SCAN+rVV10 left them after a search in PBEsol, and corrected for its size", "program": "VASP 6.6.1, with our DFT code for the band gap and the permittivities, our DFT code for the step to the valence-band top, and pydefect 0.10.1 for the correction", "known_error": "Hydrogen's levels were 0.09 eV from measured ones on average in eight semiconductors. Any check of this hybrid's levels against measurement, here or in the notes, used r²SCAN's step from the supercell's highest filled level to the valence-band top. None was repeated with the hybrid's own step, which is used here. That step is calculated in our DFT code, and is taken to be the same in VASP."}, "notes": ["Charges from +1 to −1 were calculated, in a supercell of 56 atoms whose images lie 10.1 Å apart. There, at one mean-value k-point, away from Γ, VASP relaxed twelve defect structures with PBEsol, and then, with r²SCAN+rVV10, the best at each charge that the defect held. A relaxation stops, often at its first step in the second functional, once it is predicted to gain under 4 meV more in the first or 8 meV in the second, and that gain is counted. One that runs out of steps may have up to 50 meV left. The size correction (after Kumagai and Oba) uses a static permittivity of 9.8 to 12.2 by axis.", "Only its likeliest places were calculated, so a lower one may have been missed. Only the nearest neighbours are listed, so longer bonds may be left out.", "The remaining notes are on the crystal's structure and ground state.", "Without spin–orbit coupling, a narrow gap in r²SCAN+rVV10 of a compound of Sb, Te, Hg or Tl can be too wide as well as too narrow."], "values": {"host_band_gap_eV": 1.38, "stable_charges": [1, -1], "transition_levels": [{"charges": "+1/-1", "above_valence_band_eV": 0.86, "below_conduction_band_eV": 0.52}]}, "structure": {"cell": {"a": 10.103, "c": 10.422}, "sites": [["K", "12k", 0.208, 0.416, 0.5384], ["Na", "6h", 0.1153, 0.2306, 0.25], ["Ga", "2c", "1/3", "2/3", 0.25], ["Sb", "2a", 0, 0, 0], ["Sb", "6h", 0.482, 0.964, 0.25]], "relaxed_in": "r²SCAN+rVV10", "starting_structure": "a calculated one from the Materials Project"}, "ground_state": {"method": "r²SCAN+rVV10", "program": "our DFT code", "energy_above_hull_meV_per_atom": 0, "magnetic_order": "none"}, "notes_on_the_results": {"notes": ["VASP then ran HSE06 on four of the defect's structures and on the perfect cell, with the atoms held. Those are the states that were stable in r²SCAN or might become so, and the hybrid hasn't tested any other charge. The valence-band top is the perfect cell's highest level, moved by HSE06's own step from its k-point to the true top, and the gap of 1.4 eV is HSE06's by our DFT code. These values leave out spin–orbit coupling, which narrows the ground state's gap by 0.07 eV. The step from the perfect cell's highest filled level to the valence-band top is 0.22 eV, by two HSE06 runs in our DFT code on r²SCAN+rVV10's structures: the perfect supercell at its one k-point, and the crystal's own cell on a k-mesh. Having only one k-point shifts that level, usually downwards through the exact exchange, and counting the step from it cancels that error.", "As the Fermi level rises through the gap, the defect's charge goes from +1 to −1. (+1/−1) lies 0.86 eV above the valence-band top and 0.52 eV below the conduction-band bottom. It takes more than one electron at once (negative U), and there the charge 0 lies 0.49 eV higher by a hydrogen-like estimate.", "Counting from the valence-band top, the study from r²SCAN+rVV10's energies, in the same gap, has (+1/−1) at 0.77 eV.", "At a charge of +1, it has 1 Sb at 1.76 Å. At a charge of −1, it has 6 K at 2.79 to 3.04 Å and 2 Sb at 3.00 to 3.33 Å."]}, "run_times": {"this_property": ["Our DFT code, r²SCAN single point (28 atoms, 3×3×3 k-mesh): 24 s on 4 vCPUs (AMD EPYC).", "Our DFT code, r²SCAN single point (28 atoms, 4×4×4 k-mesh): 7 s on 16 vCPUs (AMD EPYC).", "Our DFT code, r²SCAN single point with band energies, 3 runs (28 atoms, 3×3×3 k-mesh): from 12 s (bands at 6 k-points) to 18 s (bands at 18 k-points) on 16 vCPUs (AMD EPYC), summing to 45 s.", "Our DFT code, r²SCAN single point with band energies (28 atoms, 3×3×3 k-mesh, bands at 4 k-points): 36 s on 4 vCPUs (AMD EPYC).", "Our DFT code, HSE06 single point with band energies (28 atoms, 2×2×2 k-mesh, bands at 1 k-point): 2.2 min on 32 vCPUs (AMD EPYC).", "Our DFT code, r²SCAN DFPT Γ-point phonons, permittivity and Born charges with their ground state (28 atoms, 3×3×3 k-mesh, 4×4×4 k-mesh for the density and further k-points of its own for the field's response): 5.2 min on 16 vCPUs (AMD EPYC).", "pydefect, finite-size charge corrections, 21 runs: 2 to 3 s each on 4 vCPUs, summing to 47 s.", "Our DFT code, HSE06 single point of the perfect supercell for the step to the valence-band top (56 atoms, 1 k-point): 12 s on 16 vCPUs (Intel Xeon).", "Our DFT code, HSE06 single point with band edges for the step to the valence-band top (28 atoms, 27 k-points): 21 s on 16 vCPUs (Intel Xeon).", "Its runs, timed or not, include those on the perfect crystal, and the semilocal search for the defect's structures."]}}